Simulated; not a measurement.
{"formula": "LaPdBi", "space_group": "F-43m", "property": "refractive index and optical absorption", "method": {"name": "r²SCAN+rVV10 by independent particles, moved to HSE06's gap, without excitons, local fields, phonons or spin–orbit coupling", "program": "dft", "known_error": "In our tests on 54 crystals with direct gaps over 1.2 eV, it missed the refractive index measured below the gap by 3% on average, while Abbe numbers were about a quarter too high, and absorption near the edge was often only half the measured."}, "notes": ["r²SCAN+rVV10 misplaces the f levels of La, so the transitions from or to them are unreliable.", "The onsets share the error of HSE06's gap. In our tests on nine compounds of Pd, Pt or Ir without moments, none an oxide, fluoride or chloride, HSE06 missed the measured gap by 0.3 eV on average, either way.", "The remaining notes are on the crystal's structure and ground state.", "The ground state's two gaps alone don't show whether spin–orbit coupling has inverted the bands.", "Without spin–orbit coupling, the gap in r²SCAN+rVV10 of a compound of Pb, Bi or Po can be far wider than the real one, as it is in PbTe and Bi₂Te₃.", "With spin–orbit coupling a gap in r²SCAN+rVV10 is usually too narrow, unless the bands are inverted, so it needn't be nearer the real one than the gap without."], "caution": "Some of these results are doubtful; see the notes after them.", "structure": {"cell": {"a": 6.888}, "sites": [["La", "4a", 0, 0, 0], ["Pd", "4c", 0.25, 0.25, 0.25], ["Bi", "4b", 0.5, 0.5, 0.5]], "relaxed_in": "r²SCAN+rVV10", "starting_structure": "a calculated one from the Materials Project"}, "values": {"refractive_index_at_long_wavelengths": 4.19, "electronic_permittivity": 17.6, "refractive_index_at_589_nm": 4.03, "abbe_number": null, "onset_of_direct_absorption_at_1_per_μm_eV": 1.01, "onset_above_band_gap_eV": 0.54, "onset_of_direct_absorption_at_10_per_μm_eV": 1.36, "direct_absorption_at_589_nm_per_μm": 53, "efficiency_of_an_ideal_solar_cell_0.5_μm_thick_by_direct_absorption_percent": 9.4}, "ground_state": {"method": "r²SCAN+rVV10", "program": "dft", "energy_above_hull_meV_per_atom": 0, "magnetic_order": "none"}, "notes_on_the_results": {"notes": ["Every transition is moved up by 0.25 eV, which makes the least direct gap 0.96 eV, as in HSE06. The band gap in HSE06 is 0.48 eV, and without phonons nothing is absorbed between the two.", "The transition across r²SCAN+rVV10's least direct gap, at Γ, is allowed: its Kane energy 2|p|²/m is 8.60 eV, as a mean over polarisations. That is summed over the 3 transitions within about 0.03 eV of the lowest.", "Up to 8 eV, the mean ε₂, smoothed, has peaks of 23 at 1.8 eV and 17 at 4.3 eV.", "Light of 589 nm lies above the direct gap, so the index there is the real part of a complex one, which we haven't tested and which can change fast with the wavelength. The index doesn't rise from 656 nm to 486, where it is 4.53 and 3.30, so it has no Abbe number.", "Sunlight (AM1.5G) offers 66.8 mA/cm² above the band gap of 0.48 eV, of which a film 500 nm thick on a mirror, with no reflection at its front, absorbs 47.9 by direct transitions. With only the radiative loss of a perfect absorber with that gap, a film's efficiency would be 9.4%. With so indirect a gap a real film also absorbs with a phonon's help, as silicon does, and could be far more efficient.", "Spin–orbit coupling, which is left out, narrows the least direct gap by 0.20 eV, and may move the onsets by as much. A solar cell's efficiency could be far from this one.", "Spin–orbit coupling may invert these bands, which would make this spectrum's edge false."]}, "run_times": {"this_property": ["HSE06 single point with band energies (3 atoms, 6×6×6 k-mesh, bands at 1 k-point): 17 s on 16 vCPUs (AMD EPYC).", "r²SCAN+rVV10 single point with independent-particle optics, 2 runs (3 atoms, 7×7×7 k-mesh): 6 s (1 k-point for the optics, 23 empty bands) and 15 s (33 empty bands) on 4 vCPUs (AMD EPYC).", "Together these used 5.9 vCPU-minutes."]}}